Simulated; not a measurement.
{"formula": "RbBr", "space_group": "Fm-3m", "property": "the elastic constants, and the bulk, shear and Young's moduli", "method": {"name": "small strains, starting from the crystal as relaxed in r²SCAN", "program": "VASP 6.6.1", "run_in": "r²SCAN", "as_run": ["VASP strained the relaxed crystal, in r²SCAN."], "in_general": "The cell is strained slightly along each independent direction, its atoms are relaxed, and the elastic constants are read from the stresses, in the ground state's own method and magnetic order. The moduli are Hill's means for a dense polycrystal at 0 K. They say how a perfect crystal gives at first, and nothing of when it yields or breaks. Our DFT code, VASP or ABINIT gives the forces and stresses, and our own scripts fit the constants to them. Outside our DFT code they also relax the atoms, and they correct VASP's stress for its cutoff."}, "notes": ["VASP strained the relaxed crystal, in r²SCAN."], "caution": "Some of these results are doubtful; see the notes after them.", "structure": {"cell": {"a": 6.927}, "sites": [["Rb", "4a", 0, 0, 0], ["Br", "4b", 0.5, 0.5, 0.5]], "relaxed_in": "r²SCAN", "starting_structure": "a measured one from the Crystallography Open Database"}, "values": {"bulk_modulus_in_GPa": 14, "shear_modulus_in_GPa": 7, "Young's_modulus_in_GPa": 18}, "notes_on_the_results": {"notes": ["Elastic constants in GPa (atoms relaxed under strains of about 1%): C₁₁ = 34.4, C₁₂ = 3.8, C₄₄ = 4.0.", "A polycrystal, by Hill's mean: bulk modulus 14.0 GPa, shear modulus 7.1 GPa, Young's modulus 18.2 GPa, Poisson's ratio 0.28. The crystal is so anisotropic that the mean is only a rough guide, since Reuss's and Voigt's bounds put the shear modulus between 5.6 and 8.5 GPa."]}, "run_times": {"this_calculation": ["The learned potential PET-OMat, finite-difference Hessian to precondition DFT's relaxation, 2 runs (2 atoms): 1 s each on 4 vCPUs.", "VASP, r²SCAN relaxation in a fixed cell for the elastic constants, 2 runs (2 atoms, 6×6×6 k-mesh, 1 step): 43 to 58 s each on 4 vCPUs (Intel Xeon).", "Together these used 6.9 vCPU-minutes."]}}